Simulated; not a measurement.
{"formula": "Ba2(HF2)(PF6)F2", "space_group": "P-1", "property": "orbital make-up of the electronic states", "method": {"name": "r²SCAN, with Löwdin's projections of the states", "program": "our DFT code", "known_error": "In our tests on 61 crystals, our DFT code and VASP agreed within 0.05 eV on a centre and 1 point on a share nine times in ten, but another choice of orbitals often changes a share by 10 to 60% of itself, and typically moves a centre by 0.1 eV, or by 0.3 for an early metal's d and 0.7 for a metal's p."}, "notes": ["Our DFT code projects the states on free atoms' orbitals, made orthogonal by Löwdin's method, and our own script averages over energy, so counts and shares are approximate.", "A shell's centre is the mean energy of the middle 80% of its filled states, over all its element's atoms, and its marks are the means around their 10% and 90% points. Its count includes its share of the bonds, so a formally empty shell has one too.", "What a shell has below the lowest energy that is counted, as in the 2s bands of N, O and F, is left out, so its count can be short.", "Energies are from the valence-band top, and states are counted down to −12 eV, or −17 for Ba 5p. A shell may have gaps between its marks, so its centre is a mean and needn't be a level. Weight in a distant band can pull a mark far out, and the centre too.", "The shares of the highest filled and the lowest empty state are means over any states that are degenerate with them. Those within 0.3 eV can differ, since a flatter band nearby can outweigh that state.", "The empty d shell of Ba is projected on for the shares, and not for the counts.", "The d shell of Ba is wide enough to take in part of the neighbours' states, so its weight in the filled states can be too high.", "These states are calculated without spin–orbit coupling, which would split Ba 5p.", "The remaining notes are on the crystal's structure and ground state.", "The gap of a halide in r²SCAN is typically 25 to 35% too narrow, by our tests."], "caution": "Some of these results are doubtful; see the notes after them.", "values": {"filled_shells": {"Ba 5p": {"electrons_per_atom": 5.9, "centre_eV": -8.77, "lower_mark_eV": -9.0, "upper_mark_eV": -7.3}, "P 3p": {"electrons_per_atom": 0.8, "centre_eV": -7.17, "lower_mark_eV": -7.3, "upper_mark_eV": -7.0}, "H 1s": {"electrons_per_atom": 0.3, "centre_eV": -5.44, "lower_mark_eV": -5.6, "upper_mark_eV": -5.2}, "F 2p": {"electrons_per_atom": 5.7, "centre_eV": -2.89, "lower_mark_eV": -6.6, "upper_mark_eV": -0.5}}, "shares_within_0.3_eV_of_the_valence_band_top_percent": {"F 2p": 95, "Ba 5d": 1, "the rest": 4}, "shares_within_0.3_eV_of_the_conduction_band_bottom_percent": {"F 2p": 10, "Ba 5d": 4, "the rest": 86}, "shares_of_the_highest_filled_state_percent": {"F 2p": 92, "Ba 5d": 3, "the rest": 5}, "shares_of_the_lowest_empty_state_percent": {"F 2p": 8, "Ba 5d": 3, "the rest": 90}}, "structure": {"cell": {"a": 4.728, "b": 4.947, "c": 9.007, "alpha": 86.96, "beta": 77.38, "gamma": 81.25}, "sites": [["Ba", "2i", 0.3225, 0.5435, 0.3049], ["P", "1a", 0, 0, 0], ["H", "1f", 0.5, 0, 0.5], ["F", "2i", 0.0991, 0.085, 0.1494], ["F", "2i", 0.1648, 0.2344, 0.9011], ["F", "2i", 0.2059, 0.525, 0.5962], ["F", "2i", 0.2975, 0.7809, 0.9598], ["F", "2i", 0.4079, 0.0234, 0.3926]], "relaxed_in": "r²SCAN", "starting_structure": "a calculated one from the Open Quantum Materials Database"}, "ground_state": {"method": "r²SCAN", "program": "our DFT code", "energy_above_hull_meV_per_atom": 20, "magnetic_order": "none"}, "notes_on_the_results": {"notes": ["The highest energy at which Ba 5p holds most of the states is −8.32 eV, and the next band begins 1.00 eV above that.", "The rest of the states lies in shells that aren't named, such as most elements' outer s, or in no orbital, as between the atoms. At the conduction-band bottom it is so large that the named shells are a poor description. Most metals' empty p shells aren't projected on, so their neighbours' counts and shares take in part of that weight."]}, "run_times": {"this_property": ["Our DFT code, r²SCAN single point with density of states, 2 runs (14 atoms, 90 k-points, 1,008-point k-mesh for the density of states): 49 to 71 s each on 16 vCPUs (Intel Xeon).", "Of these, the runs added for the analysis of the shells (methods run: r²SCAN) used 19 vCPU-minutes.", "Of these, the runs added for the analysis of the band edges (methods run: r²SCAN) used 13 vCPU-minutes.", "A calculation may also rest on runs that weren't added for it."]}}